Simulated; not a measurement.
{"formula": "C4H6CoO6", "space_group": "P2_1/c", "property": "magnetic ordering temperature, exchange couplings and magnons", "method": {"name": "r²SCAN+U+rVV10 (U = 2.3 eV on Co) fit to collinear orders' energies, with a classical Monte Carlo", "program": "The DFT code and UppASD 6.0.2", "known_error": "On oxides and fluorides with a U it was mostly too low, and came within a quarter of the measured ordering temperature for 7 of 9 in our first test but only 1 of 11 in a second, where it gave 0.1 to 2 times the measured one, and it was far too high for a ferromagnetic iodide."}, "notes": ["These values belong to the calculated collinear order, which may well not be the real one, and another order would have others.", "The couplings are from the energies of collinear orders, with the relaxed crystal held. 18 runs were made, in cells of up to 68 atoms. The k-meshes have 16 to 36 points.", "The model leaves out anisotropy, which can hold a collinear order against a small gain.", "The Curie–Weiss temperature is much rougher than an ordering temperature, and can have the wrong sign where couplings compete.", "A coupling's neighbours are the number of such pairs that an atom of its first site has, on average.", "With the same couplings, quantum spins S would have mean-field and Curie–Weiss temperatures (S + 1)/S times as large as these classical ones.", "With a U the couplings and magnons may still be too strong. Classical spins order too low, which can hide that in the temperature.", "The remaining notes are on the crystal's structure and ground state.", "In our tests on oxides, the gap in r²SCAN with a U missed measured ones by 0.5 eV on average, and was about as often too wide as too narrow.", "r²SCAN+U+rVV10 can choose the wrong magnetic order, or give one to a crystal that really has none."], "caution": "Some of these results are doubtful; see the notes after them.", "values": {"neel_temperature_K": null, "mean_field_temperature_K": null, "curie_weiss_temperature_K": -26, "model_keeps_the_order": false, "magnon_bandwidth_meV": null, "mean_spins_with_what_they_induce_μB": {"Co": 3.0}, "chief_couplings": [{"pair": "Co–Co", "distance_Å": 5.04, "neighbours": 2, "spins": "parallel", "J_meV": -0.05}, {"pair": "Co–Co", "distance_Å": 5.7, "neighbours": 4, "spins": "opposed", "J_meV": -1.63}, {"pair": "Co–Co", "distance_Å": 6.52, "neighbours": 4, "spins": "opposed", "J_meV": -0.01}, {"pair": "Co–Co", "distance_Å": 6.82, "neighbours": 2, "spins": "parallel", "J_meV": -0.01}, {"pair": "Co–Co", "distance_Å": 9.13, "neighbours": 2, "spins": "parallel", "J_meV": -0.01}]}, "structure": {"cell": {"a": 5.045, "b": 6.822, "c": 9.13, "beta": 109.6}, "sites": [["Co", "2a", 0, 0, 0], ["H", "4e", 0.2199, -0.0061, 0.4122], ["H", "4e", 0.3447, 0.1882, 0.3231], ["H", "4e", 0.473, 0.2032, 0.0675], ["C", "4e", 0.0966, 0.6957, 0.2144], ["C", "4e", 0.203, 0.1512, 0.3871], ["O", "4e", 0.1959, 0.6125, 0.3453], ["O", "4e", 0.2386, 0.6855, 0.6655], ["O", "4e", 0.2709, 0.2401, 0.0282]], "relaxed_in": "r²SCAN+U+rVV10 (U = 2.3 eV on Co)", "starting_structure": "a measured one from the Crystallography Open Database"}, "ground_state": {"method": "r²SCAN+U+rVV10", "program": "dft", "energy_above_hull_meV_per_atom": 152, "magnetic_order": "antiferromagnetic"}, "notes_on_the_results": {"notes": ["They are fitted to E = −Σ J e·e over pairs of unit vectors, so a positive J favours parallel spins. There are 7 couplings, out to 9.1 Å, which take in those of longer bonds. Of the couplings, 2 are too small to tell from none, and taken as none. The fit has no separate term for 2 bonds within that reach. The fit misses the energies by 0.00 meV per spin, where those energies span 6.6 meV per spin.", "All of one atom's couplings add up to: Co +6.44 meV. In such a sum each counts as positive where it favours this order. In the model, parallel spins lie 6.6 meV per spin above this order, with the structure held.", "Cooled in UppASD, the model ends in another collinear order, 0.06 meV per spin below this order. That gain is 1.9% of the cooled state's energy. In that state the Co–Co pairs at 5.04 Å that are parallel in this order have a mean cosine of −1.00, and the Co–Co pairs at 6.52 Å that are opposed in this order have a mean cosine of +1.00.", "In a classical Monte Carlo (UppASD) the cooled state orders at 13 K, against 25 K in mean field. Since that state isn't the collinear order that was calculated, neither of its temperatures is given as a value. In one direction its order has next to no stiffness, since its layers or chains are hardly coupled or since couplings cancel, and a lone layer or chain of such spins never quite orders. So the Monte Carlo's figure is only an estimate: the temperature at which the order spreads across the finite sample that was simulated, or across one of its layers. Whether and where the real crystal orders would depend on its anisotropy and on quantum fluctuations, which are left out.", "The remaining notes are on the crystal's structure and ground state.", "The crystal's relaxation moved far from the starting structure.", "Its volume ends 13% smaller and its cell's b ends 13% shorter than in the measured structure from which it began. The calculation leaves out thermal and zero-point expansion."]}, "run_times": {"this_property": ["r²SCAN+U+rVV10 single point, 18 runs (spin-polarised): from 10 s (34 atoms, 36 k-points) to 34 s (68 atoms, 16 k-points) on 16 vCPUs (AMD EPYC), summing to 6.7 min.", "UppASD, classical Heisenberg Monte Carlo temperature scan with the model's ground state (2 spins and 14 couplings per cell, supercells of some thousands of spins): 36 s on 16 vCPUs (AMD EPYC).", "Together these used 1.9 vCPU-hours."]}}